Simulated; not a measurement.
{"formula": "C11H17FN8O3", "space_group": "P-1", "property": "Bader charges", "method": {"name": "r²SCAN+rVV10, with Bader's analysis of the density", "program": "our DFT code", "known_error": "In our tests on over 100 crystals, our DFT code's and VASP's mean charges of an element differed by 0.01 e in the median, and by about 0.3 e at most, in perchlorates, where our DFT code's match a calculation with all the electrons."}, "notes": ["Sites are numbered by element in the order of the structure's list, and are given only where an element's atoms differ by 0.05 e or more.", "A Bader charge is not an oxidation state: in a salt it's usually smaller, and in an alloy it also counts how the atoms share the space.", "Our own script averages the atoms' charges, and gives any maximum of the density on a bond between two like atoms of a non-metal or metalloid to those atoms.", "The remaining notes are on the crystal's structure and ground state.", "In a crystal of molecules, the gap in r²SCAN+rVV10 was typically 35 to 45% narrower than by G₀W₀ in our tests."], "structure": {"cell": {"a": 8.941, "b": 9.262, "c": 9.016, "alpha": 106.28, "beta": 95.2, "gamma": 102.24}, "sites": [["C", "2i", 0.0077, 0.2318, 0.1337], ["C", "2i", 0.1095, 0.1422, 0.1271], ["C", "2i", 0.1251, 0.1781, 0.5736], ["C", "2i", 0.1452, 0.3589, 0.9726], ["C", "2i", 0.2373, 0.1672, 0.0462], ["C", "2i", 0.2575, 0.595, 0.3476], ["C", "2i", 0.2542, 0.701, 0.264], ["C", "2i", 0.2657, 1.0002, 0.6355], ["C", "2i", 0.3567, 0.1466, 0.4564], ["C", "2i", 0.3693, 0.7252, 0.1721], ["C", "2i", 0.4758, 0.539, 0.2588], ["H", "2i", 0.0476, 0.5863, 0.9335], ["H", "2i", 0.0527, 0.1397, 0.6546], ["H", "2i", 0.0885, 0.7769, 0.8018], ["H", "2i", 0.0629, 0.6216, 0.4456], ["H", "2i", 0.1473, 0.4749, 0.4776], ["H", "2i", 0.1631, 0.7616, 0.2656], ["H", "2i", 0.1739, 0.9851, 0.7054], ["H", "2i", 0.2614, 0.8886, 0.5501], ["H", "2i", 0.3348, -0.005, 0.085], ["H", "2i", 0.3375, 0.2431, 0.4169], ["H", "2i", 0.318, 0.5071, 0.7986], ["H", "2i", 0.3466, 0.0441, 0.3562], ["H", "2i", 0.3778, 0.0412, 0.7123], ["H", "2i", 0.3998, 0.5853, 0.6599], ["H", "2i", 0.4394, 0.12, 0.9929], ["H", "2i", 0.4283, 0.3377, 0.8853], ["H", "2i", 0.4732, 0.1774, 0.5233], ["O", "2i", 0.0945, 0.2714, 0.5081], ["O", "2i", 0.1531, 0.4557, 0.8983], ["O", "2i", 0.3851, 0.8188, 0.0935], ["N", "2i", 0.0253, 0.3384, 0.0563], ["N", "2i", 0.1531, 0.5704, 0.4423], ["N", "2i", 0.244, 0.1119, 0.5557], ["N", "2i", 0.2503, 0.2741, 0.9708], ["N", "2i", 0.3443, 0.0874, 0.0427], ["N", "2i", 0.367, 0.5136, 0.3448], ["N", "2i", 0.411, 0.5354, 0.745], ["N", "2i", 0.4783, 0.6377, 0.1715], ["F", "2i", 0.0939, 0.0305, 0.198]], "relaxed_in": "r²SCAN+rVV10", "starting_structure": "a measured one from the Crystallography Open Database"}, "values": {"mean_charges_e": {"C": 0.96, "H": 0.27, "O": -1.27, "N": -1.33, "F": -0.69}, "charges_of_unlike_sites_e": {"C1": 0.56, "C2": 0.55, "C3": 1.53, "C4": 1.94, "C5": 1.23, "C6": 1.06, "C7": -0.03, "C8": 0.34, "C9": 0.31, "C10": 1.31, "C11": 1.74, "H1": 0.55, "H2": 0.06, "H3": 0.13, "H4": 0.49, "H5": 0.48, "H6": 0.05, "H7": 0.05, "H8": 0.05, "H9": 0.52, "H10": 0.1, "H11": 0.51, "H12": 0.05, "H13": 0.05, "H14": 0.45, "H15": 0.51, "H16": 0.51, "H17": 0.04, "N1": -1.35, "N2": -1.34, "N3": -1.3, "N4": -1.31, "N5": -1.35, "N6": -1.31, "N7": -1.3, "N8": -1.35}, "mean_basin_volumes_Å3": {"C": 7.1, "H": 4.5, "O": 16.8, "N": 14.7, "F": 14.2}}, "ground_state": {"method": "r²SCAN+rVV10", "program": "our DFT code", "energy_above_hull_meV_per_atom": 149, "magnetic_order": "none"}, "notes_on_the_results": {"notes": ["The basins leave out 3% of the cell, where the density is under 0.001 electrons per bohr³.", "The remaining notes are on the crystal's structure and ground state.", "Its volume ends 8% smaller than in the measured structure from which it began. The calculation leaves out thermal and zero-point expansion."]}, "run_times": {"this_property": ["Our DFT code, r²SCAN+rVV10 single point with Bader charges (80 atoms, 60 k-points): 93 s on 16 vCPUs (Intel Xeon)."]}}